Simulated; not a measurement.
{"formula": "BaCrO4", "space_group": "Pnma", "property": "the elastic constants, and the bulk, shear and Young's moduli", "method": {"name": "small strains, starting from the crystal as relaxed in vdW-DF2", "program": "VASP 6.6.1", "run_in": "vdW-DF2", "as_run": ["VASP strained the relaxed crystal, in vdW-DF2."], "by_quantity": ["elastic constant C₁₁, elastic constant C₁₂, elastic constant C₁₃, elastic constant C₃₃, elastic constant C₄₄, elastic constant C₆₆: vdW-DF2; from a calculation that gave no moduli"], "in_general": "The cell is strained slightly along each independent direction, its atoms are relaxed, and the elastic constants are read from the stresses, in the ground state's own method and magnetic order. The moduli are Hill's means for a dense polycrystal at 0 K. They say how a perfect crystal gives at first, and nothing of when it yields or breaks. Our DFT code, VASP or ABINIT gives the forces and stresses, and our own scripts fit the constants to them. Outside our DFT code they also relax the atoms, and they correct VASP's stress for its cutoff."}, "notes": ["VASP strained the relaxed crystal, in vdW-DF2."], "caution": "Some of these results are doubtful; see the notes after them.", "values": {"bulk_modulus_in_GPa": null, "shear_modulus_in_GPa": null, "Young's_modulus_in_GPa": null}, "structure": {"cell": {"a": 9.244, "b": 5.74, "c": 7.505}, "sites": [["Ba", "4c", 0.1826, 0.25, 0.1571], ["Cr", "4c", 0.0582, 0.25, 0.6906], ["O", "4c", 0.1856, 0.25, 0.5329], ["O", "4c", 0.3918, 0.25, 0.894], ["O", "8d", 0.0797, 0.0118, 0.8191]], "relaxed_in": "vdW-DF2", "starting_structure": "a calculated one from the Materials Project"}, "notes_on_the_results": {"notes": ["Elastic constants in GPa (atoms relaxed under strains of about 1%, x along a and y in the plane of a and b): C₁₁ = 79.9, C₁₂ = 42.9, C₁₃ = 37.0, C₂₂ = 64.1, C₂₃ = 22.6, C₃₃ = 97.0, C₄₄ = −1.2, C₅₅ = 26.4, C₆₆ = 13.2.", "The crystal is mechanically unstable, and has no moduli: the strain ε₄ lowers its energy. That strain's stiffness is so near zero that a small error could reverse this."], "on_the_method": {"caveats": ["The crystal is mechanically unstable, and has no moduli: the strain ε₄ lowers its energy. That strain's stiffness is so near zero that a small error could reverse this."]}}, "run_times": {"this_calculation": ["The learned potential PET-OMat, finite-difference Hessian to precondition DFT's relaxation, 7 runs (24 atoms): 8 to 14 s each on 4 vCPUs (AMD EPYC), summing to 88 s.", "VASP, vdW-DF2 relaxation in a fixed cell for the elastic constants, 7 runs (24 atoms, 54 k-points): from 5.0 min (2 steps) to 23 min (9 steps) on 32 vCPUs, summing to 88 min.", "Together these used 47 vCPU-hours."]}}